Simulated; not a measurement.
{"material": "amorphous SiO₂/largely crystalline HfO₂ with an oxide layer of 50% Ga and 50% Po", "family": "dipole layers between amorphous silica and largely crystalline hafnia", "design": {"dopant": "Ga", "codopant": "Po", "share": 50}, "added_cations_1e14_per_cm2": {"Ga": 3.63, "Po": 3.63}, "method": "Learned potentials made this structure. NEP89 quenched the two films, and PET-MAD relaxed them, and then, with every mass set to 25 u, melted the middle of the stack at 5000 K, held it at 3200 K for 4.5 ps, cooled it to 1400 K in 9 ps and then to 100 K, and relaxed it. r²SCAN at 500 eV (PAW, Γ point, dipole correction) then relaxed it for up to 12 steps, towards 0.12 eV/Å. Atoms tagged 0 stayed where the potentials put them, and those tagged 2 moved as one body. The undoped stacks' and crystalline oxides' values were calculated beforehand in the DFT code, with the same PAW files. A threshold shift is the vacuum step of a blank, which is the same stack with a layer of HfO₂, less this stack's.", "check_against_measurements": "This method missed its check: for six elements, differences between mean shifts were 0.32 V off, where 0.25 was allowed and predicting no change gives 0.44. That supports a large change's direction, and not its size. The other quantities are unchecked. No measured shift was compared for Ga. No measured shift was compared for Po.", "limits": "There is no silicon channel, gate metal or fixed charge, and the layer was put at the interface by hand. The potentials have no explicit long-range electrostatics. PET-MAD's energies favour large dipoles more than r²SCAN's do, so it probably exaggerates differences between layers. The slab's free faces can set its gap. The melt's height is fixed by an assumed volume for each oxide, which the added thickness mostly repeats.", "note": "This is one small glass. Its step scatters from glass to glass by 0.6 to 1.2 V, depending on the layer, so only the mean of many is a prediction. A state's shares are as the DFT code divides it among the atoms, and another division would give other shares.", "zero_of_the_shifts": "The blank only adds HfO₂ to HfO₂, which should shift nothing, yet its vacuum step lies 0.26 ± 0.05 V from that of the stack with no layer, for an unknown cause. So the zero of these shifts is unsure by about that much, and those from the blank were mostly more negative than the measured ones.", "threshold_shift_of_all_cells_V": {"mean": -0.516, "standard_error": 0.066, "cells": 127, "mean_from_the_stack_with_no_layer": -0.252}, "r2SCAN": {"vacuum_step_hafnia_less_silica_eV": -1.78, "slab_gap_eV": 4.001, "highest_filled_state_shares": {"O": 0.96, "Si": 0.0, "Hf": 0.04, "Ga": 0.0, "Po": 0.0}, "lowest_empty_state_shares": {"O": 0.49, "Si": 0.02, "Hf": 0.04, "Ga": 0.01, "Po": 0.44}, "threshold_shift_V": -0.011, "largest_force_left_eV_per_angstrom": 0.076, "dopants": {"Ga": {"effective_coordination_number": 3.81, "oxygen_bond_angstrom": 1.832, "share_of_its_oxygens_on_Si": 0.67, "share_of_its_oxygens_on_Hf": 0.2}, "Po": {"effective_coordination_number": 3.51, "oxygen_bond_angstrom": 2.073, "share_of_its_oxygens_on_Si": 0.21, "share_of_its_oxygens_on_Hf": 0.79}}, "Si_O_Si_bridges": 40, "oxygens_on_one_Si": 16, "O_O_bonds": 0}, "structure_from_the_learned_potentials": {"cell_angstrom": [10.5, 10.5, 29.0], "elements": "O O Si O Si O Si O O O O Si O Si O O Si O O O O O O Si O O O O Si O O O Si Si Si O O Si O O Si O Si O O Si Si O O Si O Si Si O Si Si O O O O O O O O O O O Si O O Si Si Hf O O Hf O Hf Hf O O O O O O Hf O Hf O O O O O Hf Hf O Hf Hf O O Hf Hf O O Hf Hf Hf O O Hf O Hf O O O O O O Hf Hf O O O Hf O Hf O O O O O O O O O O O O Hf O O O Hf Hf O Ga Po O Ga O O Po Ga O O O O O O O Ga Po O O O Po", "tags": "1110001100010010101011111100111101111010010011000101000010111001101101012222221122122222112122221221112112112121112222121212112111211111211211211111111111111111111111", "positions_angstrom": [[8.425, 5.046, 16.662], [1.186, 2.291, 11.23], [9.55, 5.414, 11.592], [10.055, 2.446, 8.945], [4.059, 4.326, 5.995], [10.076, 6.903, 7.786], [2.216, 2.772, 12.418], [1.346, 8.5, 12.405], [9.13, 8.247, 5.908], [6.52, 6.773, 7.75], [8.006, 0.011, 5.84], [1.634, 8.57, 10.728], [5.602, 4.932, 5.929], [1.937, 6.441, 5.687], [9.355, 9.578, 12.338], [5.473, 0.71, 6.577], [6.706, 8.422, 15.503], [7.048, 4.171, 7.982], [3.203, 3.904, 11.869], [9.766, 10.467, 7.693], [8.825, 0.486, 10.203], [9.984, 6.952, 11.601], [4.029, 6.848, 11.738], [4.488, 8.207, 11.019], [4.806, 2.812, 8.949], [8.102, 7.861, 9.682], [3.003, 5.303, 5.149], [2.064, 6.485, 7.312], [0.076, 9.009, 13.331], [9.653, 4.825, 13.115], [10.42, 4.498, 10.55], [2.947, 1.416, 12.953], [3.913, 1.186, 6.421], [8.672, 0.585, 11.815], [6.11, 3.708, 9.229], [3.151, 9.017, 10.53], [1.337, 3.38, 13.653], [9.46, 9.825, 6.203], [6.955, 3.109, 10.526], [7.665, 1.368, 8.034], [1.809, 9.397, 5.944], [7.128, 0.386, 12.165], [6.841, 5.403, 6.926], [6.835, 9.361, 7.953], [7.98, 5.417, 11.264], [0.622, 3.151, 9.968], [6.793, 7.977, 8.808], [0.389, 10.054, 5.419], [3.007, 0.001, 5.712], [6.064, 10.067, 13.043], [3.948, 2.685, 5.703], [3.309, 3.002, 8.341], [1.074, 7.456, 8.147], [0.328, 6.162, 5.382], [9.141, 1.09, 8.709], [9.542, 6.713, 6.26], [6.808, 9.026, 14.015], [3.537, 4.511, 7.475], [5.122, 9.232, 12.084], [5.917, 4.616, 12.744], [5.481, 5.212, 15.858], [3.166, 1.264, 7.867], [1.465, 8.93, 7.507], [9.292, 1.851, 12.506], [1.44, 7.266, 9.718], [2.218, 7.992, 5.182], [3.205, 10.446, 15.243], [6.654, 4.552, 11.308], [8.254, 5.712, 6.146], [1.965, 3.409, 9.099], [6.946, 0.243, 7.083], [3.8, 1.197, 14.306], [9.904, 8.852, 23.414], [2.9, 2.355, 21.845], [8.149, 4.759, 23.841], [8.153, 0.945, 22.326], [9.898, 2.357, 21.842], [4.651, 0.945, 22.329], [6.501, 2.322, 19.702], [8.165, 1.03, 20.16], [2.9, 7.603, 21.829], [1.152, 9.997, 23.846], [8.101, 6.322, 20.201], [8.155, 10.001, 23.846], [9.902, 5.076, 22.026], [6.403, 8.854, 23.418], [6.401, 10.33, 22.036], [1.154, 6.191, 22.309], [2.349, 7.662, 15.208], [9.412, 1.164, 17.919], [4.649, 10.001, 23.851], [0.995, 8.892, 19.729], [9.907, 7.603, 21.826], [2.902, 3.608, 23.427], [6.401, 3.612, 23.422], [8.15, 2.315, 23.798], [2.896, 2.07, 19.665], [9.9, 3.61, 23.424], [9.903, 10.33, 22.03], [7.207, 9.581, 16.526], [2.757, 7.946, 19.65], [9.489, 6.956, 16.353], [4.653, 2.313, 23.802], [9.945, 6.151, 18.25], [7.732, 5.111, 18.549], [1.152, 0.944, 22.324], [8.08, 10.138, 18.25], [2.511, 3.919, 19.425], [1.152, 7.555, 23.784], [9.973, 7.701, 19.624], [1.152, 4.753, 23.842], [4.698, 3.432, 16.745], [6.536, 2.872, 15.949], [5.488, 8.033, 9.772], [6.402, 5.077, 22.021], [8.155, 7.561, 23.78], [6.397, 2.356, 21.842], [2.904, 5.074, 22.028], [1.512, 5.17, 18.248], [8.153, 6.194, 22.307], [6.006, 9.426, 18.914], [4.653, 4.758, 23.842], [1.272, 6.327, 20.068], [2.902, 8.852, 23.416], [3.879, 1.853, 17.861], [9.821, 2.233, 19.656], [1.148, 2.31, 23.799], [4.581, 6.96, 20.17], [2.682, 6.975, 17.891], [6.555, 1.162, 18.077], [6.404, 7.606, 21.828], [9.255, 2.942, 15.234], [5.177, 8.063, 15.964], [3.426, 5.597, 14.273], [0.157, 3.468, 18.16], [1.103, 1.315, 20.144], [4.656, 7.56, 23.78], [8.257, 3.537, 19.755], [6.431, 7.683, 19.753], [2.902, 10.328, 22.033], [8.294, 8.84, 19.768], [4.722, 1.412, 20.274], [4.652, 6.192, 22.307], [3.853, 6.55, 16.131], [0.616, 5.698, 15.931], [10.053, 3.063, 13.596], [4.871, 10.404, 17.482], [5.263, 0.636, 13.94], [4.173, 5.254, 12.566], [5.987, 3.897, 18.545], [3.295, 9.718, 18.633], [1.388, 6.199, 14.081], [9.449, 8.424, 10.63], [0.47, 10.287, 14.262], [7.707, 7.16, 15.483], [3.14, 4.73, 16.955], [3.943, 2.53, 15.158], [1.212, 1.474, 16.351], [6.566, 6.627, 18.136], [5.65, 5.048, 10.098], [10.174, 2.398, 16.686], [1.408, 10.0, 16.078], [10.214, 7.825, 14.42], [9.59, 8.62, 17.511], [0.401, 9.453, 10.196], [7.284, 4.438, 15.025]]}, "structure_after_r2SCAN": {"cell_angstrom": [10.5, 10.5, 29.0], "elements": "O O Si O Si O Si O O O O Si O Si O O Si O O O O O O Si O O O O Si O O O Si Si Si O O Si O O Si O Si O O Si Si O O Si O Si Si O Si Si O O O O O O O O O O O Si O O Si Si Hf O O Hf O Hf Hf O O O O O O Hf O Hf O O O O O Hf Hf O Hf Hf O O Hf Hf O O Hf Hf Hf O O Hf O Hf O O O O O O Hf Hf O O O Hf O Hf O O O O O O O O O O O O Hf O O O Hf Hf O Ga Po O Ga O O Po Ga O O O O O O O Ga Po O O O Po", "tags": "1110001100010010101011111100111101111010010011000101000010111001101101012222221122122222112122221221112112112121112222121212112111211111211211211111111111111111111111", "positions_angstrom": [[8.65, 5.09, 16.552], [1.243, 2.285, 11.204], [9.616, 5.427, 11.562], [10.055, 2.446, 8.945], [4.059, 4.326, 5.995], [10.076, 6.903, 7.786], [2.317, 2.779, 12.353], [1.425, 8.539, 12.351], [9.13, 8.247, 5.908], [6.52, 6.773, 7.75], [8.006, 0.011, 5.84], [1.668, 8.588, 10.673], [5.602, 4.932, 5.929], [1.937, 6.441, 5.687], [9.448, 9.619, 12.343], [5.473, 0.71, 6.577], [6.896, 8.462, 15.432], [7.048, 4.171, 7.982], [3.308, 3.895, 11.775], [9.766, 10.467, 7.693], [8.878, 0.464, 10.19], [10.027, 6.971, 11.594], [4.0, 6.885, 11.724], [4.486, 8.241, 11.002], [4.81, 2.814, 8.952], [8.114, 7.874, 9.679], [3.003, 5.303, 5.149], [2.064, 6.485, 7.312], [0.195, 9.079, 13.304], [9.719, 4.834, 13.078], [10.492, 4.506, 10.535], [3.068, 1.442, 12.914], [3.913, 1.186, 6.421], [8.727, 0.587, 11.794], [6.115, 3.701, 9.224], [3.176, 9.049, 10.453], [1.448, 3.412, 13.575], [9.46, 9.825, 6.203], [6.99, 3.106, 10.502], [7.665, 1.368, 8.034], [1.809, 9.397, 5.944], [7.179, 0.332, 12.067], [6.841, 5.403, 6.926], [6.835, 9.361, 7.953], [8.056, 5.415, 11.194], [0.649, 3.141, 9.943], [6.793, 7.977, 8.808], [0.389, 10.054, 5.419], [3.007, 0.001, 5.712], [6.115, 10.067, 12.983], [3.948, 2.685, 5.703], [3.322, 2.995, 8.32], [1.074, 7.456, 8.147], [0.328, 6.162, 5.382], [9.141, 1.09, 8.709], [9.542, 6.713, 6.26], [6.869, 8.996, 13.914], [3.537, 4.511, 7.475], [5.076, 9.269, 12.093], [6.021, 4.655, 12.718], [5.686, 5.33, 15.78], [3.166, 1.264, 7.867], [1.465, 8.93, 7.507], [9.305, 1.877, 12.478], [1.465, 7.26, 9.712], [2.218, 7.992, 5.182], [3.408, 10.522, 15.226], [6.732, 4.557, 11.27], [8.254, 5.712, 6.146], [1.973, 3.398, 9.062], [6.946, 0.243, 7.083], [3.955, 1.265, 14.252], [10.212, 8.948, 23.309], [3.209, 2.45, 21.74], [8.458, 4.854, 23.735], [8.461, 1.04, 22.22], [10.207, 2.452, 21.737], [4.96, 1.04, 22.223], [6.799, 2.387, 19.585], [8.462, 1.102, 20.055], [3.209, 7.698, 21.723], [1.46, 10.092, 23.741], [8.404, 6.404, 20.112], [8.464, 10.096, 23.741], [10.211, 5.171, 21.921], [6.711, 8.949, 23.313], [6.709, 10.425, 21.931], [1.462, 6.286, 22.203], [2.551, 7.748, 15.066], [9.694, 1.219, 17.818], [4.957, 10.096, 23.746], [1.288, 8.962, 19.614], [10.216, 7.698, 21.721], [3.211, 3.704, 23.321], [6.71, 3.707, 23.316], [8.458, 2.41, 23.692], [3.191, 2.154, 19.575], [10.209, 3.705, 23.319], [10.212, 10.425, 21.925], [7.459, 9.651, 16.382], [3.051, 8.021, 19.53], [9.689, 7.008, 16.258], [4.962, 2.408, 23.697], [10.192, 6.216, 18.151], [8.036, 5.175, 18.468], [1.461, 1.039, 22.219], [8.349, 10.204, 18.124], [2.785, 3.991, 19.304], [1.46, 7.65, 23.679], [10.261, 7.781, 19.524], [1.461, 4.848, 23.737], [4.904, 3.507, 16.648], [6.698, 2.956, 15.807], [5.515, 8.031, 9.798], [6.71, 5.172, 21.915], [8.463, 7.656, 23.674], [6.706, 2.451, 21.736], [3.212, 5.169, 21.923], [1.76, 5.24, 18.151], [8.461, 6.289, 22.201], [6.306, 9.499, 18.779], [4.962, 4.853, 23.737], [1.553, 6.402, 19.956], [3.21, 8.947, 23.311], [4.152, 1.913, 17.757], [10.109, 2.293, 19.556], [1.456, 2.405, 23.694], [4.887, 7.048, 20.038], [2.911, 7.053, 17.767], [6.849, 1.237, 17.961], [6.712, 7.702, 21.722], [9.418, 2.959, 15.168], [5.376, 8.151, 15.973], [3.56, 5.605, 14.186], [0.405, 3.551, 18.057], [1.403, 1.399, 20.04], [4.964, 7.655, 23.674], [8.557, 3.6, 19.659], [6.74, 7.772, 19.647], [3.21, 10.423, 21.927], [8.591, 8.933, 19.659], [5.024, 1.487, 20.161], [4.961, 6.288, 22.202], [4.036, 6.618, 16.01], [0.828, 5.774, 15.814], [10.17, 3.074, 13.516], [5.16, 10.473, 17.366], [5.418, 0.694, 13.895], [4.269, 5.255, 12.463], [6.282, 3.971, 18.438], [3.613, 9.752, 18.506], [1.584, 6.297, 13.988], [9.475, 8.429, 10.611], [0.636, 10.346, 14.229], [7.898, 7.201, 15.376], [3.35, 4.809, 16.845], [4.1, 2.616, 15.075], [1.44, 1.547, 16.262], [6.949, 6.74, 18.019], [5.678, 5.048, 10.106], [10.407, 2.487, 16.584], [1.604, 10.1, 16.006], [10.383, 7.885, 14.38], [9.848, 8.685, 17.384], [0.42, 9.45, 10.155], [7.462, 4.537, 14.948]]}, "run_times": ["melt and quench of 2 cells with the learned potential PET-MAD, 64 runs (166 atoms): 2,006 to 6,921 s each on 4 vCPUs (AMD EPYC, Intel Xeon).", "r²SCAN relaxation, 128 runs (166 atoms): 451 to 1,874 s each on 16 vCPUs (AMD EPYC, Intel Xeon).", "HSE06 single point, 4 runs (166 atoms): 658 to 1,834 s each on 16 vCPUs (AMD EPYC, Intel Xeon)."]}